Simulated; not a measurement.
{"subject": "wurtzite CdSe with Br on 6.25% of the Se sites (1.1×10²¹ cm⁻³)", "series": ["Dopants on 6.25% of the Se sites of wurtzite CdSe (1.1×10²¹ cm⁻³)", "Br on Se in wurtzite CdSe"], "host": {"name": "wurtzite CdSe", "space_group": "P6_3mc", "conventional_vectors_ang": {"a": [2.158, 3.738, 0.0], "b": [2.158, -3.738, 0.0], "c": [0.0, 0.0, -7.043]}, "about": "Its lattice was relaxed beforehand in our DFT code, with r²SCAN+rVV10.", "conduction_edge_at": "Γ", "valence_edge_at": "Γ"}, "cell": {"about": "One neutral dopant in a periodic cell with the undoped lattice, so the dopants form an ordered array, all of them substitutional, with no pairs, clusters or compensating defects. It doesn't show whether so much can be dissolved, or how much of it would be active in a real sample. In particular, one neutral dopant can't form a negative DX centre by taking another's electron.", "formula": "Cd16Se15Br", "nearest_dopants_apart_ang": 8.6, "vectors_ang": [[4.316, -7.476, 0.0], [-4.316, -7.476, 0.0], [0.0, 0.0, -14.086]]}, "structure": {"method": "r²SCAN in VASP 6.6.1 (our patched build), on a k-mesh of 3×3×3, through Γ, with our own optimiser. PBEsol first relaxed 6 starts with no symmetry in a cell of 72 atoms: the dopant on its site, with its neighbours moved out or in, with a bond broken in either of two ways, and shaken. r²SCAN then relaxed the lowest few there, each with the symmetry that it nearly had, and the best once more with no symmetry and a bond stretched. The lowest, and up to three others that might be lower at this concentration, were then relaxed in this cell. A form with less symmetry is taken only if it's lower by about 0.03 eV. In r²SCAN, a dopant whose valence differs from the replaced atom's began with a moment, and unless one is given lost it, or was lower without it. A hybrid's own relaxation, which wasn't run, might trap a carrier that this leaves free.", "site": "Se site, beside 4 Cd", "point_group": "3m", "keeps_the_site's_symmetry": true, "dopant's_move_ang": 0.04, "bonds_ang": ["Cd 2.839", "Cd 2.839", "Cd 2.839", "Cd 2.879"], "the_replaced_atom's_bonds_ang": ["Cd 2.641", "Cd 2.641", "Cd 2.641", "Cd 2.646"], "atoms_near_the_dopant_ang": ["Br 0.000 0.000 0.000", "Cd 0.000 2.670 0.966", "Cd -2.312 -1.335 0.966", "Cd 2.312 -1.335 0.966", "Cd 0.000 0.000 -2.879"]}, "lattice_strain": {"method": "r²SCAN in VASP 6.6.1 (our patched build): the doped cell's stress, less the undoped cell's and corrected for the plane waves' cutoff and the forces left on its atoms, over the host's stiffness. This is the strain that would free the cell, to first order, averaged over the dopant's orientations. It includes the free carriers' own effect. The bands below are at the undoped lattice, and the gap's further change is the undoped host's under this strain, in r²SCAN.", "known_error": "Against measured lattices, for 17 dopants in Si, Ge, diamond, GaAs, GaSb and two oxides, the median error in the strain over the dopants' density was 0.25 Å³, or 9%, with every sign right, which passed our check. In those oxides, Nb's in SrTiO₃ was 1% too large, and Sn's in In₂O₃ 37% too small. It has no layered host.", "mean_linear_strain_percent": 0.607, "by_axis_percent": {"across c": 0.534, "along c": 0.754}, "linear_strain_over_the_dopants'_density_ang3": 5.52, "gap's_further_change_eV": -0.048}, "bands": {"method": "Each method is a self-consistent run in VASP 6.6.1 (our patched build) on the structure above, with a Gaussian smearing of 0.08 eV and no spin–orbit coupling. Our own script unfolds its orbitals by projecting them on the host's Bloch states. A doped cell's band edge is where most of the weight of the host's edge state has gone, so the dopant's own states may lie in the gap beyond it. Where the dopant splits degenerate states, an edge or valley is the mean of those that fold onto one k-point of the cell. Changes are from the same cell with no dopant, and an edge's own shift is against the mean potential at the cores of the host's atoms beyond the dopant's neighbours. A share on an atom is that of the weight within all the atoms' spheres. Carriers count as free where over half of their orbital (or 35%, if that gives a whole number of them) lies on the host's few states nearest the edge, or nearly all on its nearest dozen, and the edge itself holds some. Two filled orbitals that share one such state evenly count as one. The plane waves reach 330 eV, with the PAW files Br_GW, Cd_GW and Se_GW. The undoped host's Fermi surface for that many carriers comes from fine k-meshes of its primitive cell, in the same method, at 0 K, and gives the rigid bands' values. The unfolded band's shift and slope at one pair of k-points then give the values with the dopant, and those with the same carriers in a uniform background in its place. Those points lie away from the array's Bragg planes, on HSE06's surface for the nearest of 0.5, 1, 2 or 3 carriers in the cell. An ordered array also slows an orbital just by mixing in the host's states that it folds nearby, as a random alloy wouldn't. So the slope is divided by that which the same mixture of up to 14 of the nearest would have in the rigid bands. The Fermi level and the edges keep the array's repulsion between those states, except among nearly level ones, whose mean is taken. The optical mass is ne²/ε₀ωp², with ωp unscreened, so a measured plasma edge lies lower by about √ε∞. It has no enhancement by phonons. None of these functionals has the carriers' dynamical screening, which narrows a real doped crystal's gap, and only the hybrid has part of their exchange. The absorption edge is the lowest vertical transition that the carriers don't block, whether or not it's allowed, with no excitons or band tails. The band that holds no carriers is taken to shift as its edge does. The array folds host states near the conduction edge onto each other, and the dopant's self-consistent potential mixes them. The scattering potential is the root-mean-square matrix element between those that first become nearly level, about 0.98 eV from the edge and 0.45 Å⁻¹ apart, times the cell's volume. Where a second band is nearly level at the same wavevector, the mean includes the element with it too, which may be zero by symmetry. In the Born approximation the rate of scattering between them goes as its square. It isn't a mobility, and says nothing of scattering between other states. It's left out where the dopant mixes them strongly with further levels.", "known_error": "The masses missed our check against measured plasma energies: for 10 pairs of host and dopant, HSE06's median error was 32%, and the meta-GGAs' 19 to 34%. In HSE06, Mo in In₂O₃ got no mass, and counts as a miss. P in Ge was within 1%, Sn in In₂O₃ about 10% too light, C in GaAs 45% too heavy, and Nb in SrTiO₃ 65% too light. Two labs' masses for Al in ZnO themselves differ by a factor of 1.8. The rise of the absorption edge, or of the Fermi level over the valence edge, missed our check: for 10 donors in oxides and GaN, HSE06's was always above the measured one, by a median of 0.24 eV, or 82%, and the meta-GGAs' by 0.23 to 0.29 eV. It had the right order in 39 of the 41 pairs of one lab's samples that differ by over 0.05 eV. The gap's narrowing by carriers missed our check: for Si in β-Ga₂O₃ and Zn in GaAs, HSE06 gave only about 12% of that inferred from measurements, and the meta-GGAs about 5%. In our tests on F in ZnO and Al in Si, a cutoff of 620 eV with finer grids moved the meta-GGAs' change of gap, Fermi level and mass by at most 1%. For Al in 54 atoms of Si, a finer k-mesh moved HSE06's by 3%, 1% and under 1%. The array's shape matters. For 147 dopants in two shapes of cell, scaled to one concentration, r²SCAN's change of gap differed by a median of 0.012 eV (28% of it), and for one in ten by over 0.04 eV, or more than its own size. Between two shapes of cell, for 120 donors and acceptors in r²SCAN, the dopant's effect on the Fermi level differed by a median of 0.006 eV (2% of its depth), and for one in ten by over 0.04 eV (9%). Its effect on the mass differed by under 4% of the mass for nine in ten.", "HSE06, a screened hybrid": {"k_mesh": "2×2×2, shifted off Γ", "spin": "It was run without spin.", "outcome": "Each dopant gives 1 free electron to the host's conduction band, or 1.1×10²¹ cm⁻³.", "undoped_gap_eV": 1.565, "gap_change_eV": -0.136, "conduction_edge": {"shift_eV": -0.196, "weight_kept_percent": 99, "on_the_dopant_percent": 1.9}, "valence_edge": {"shift_eV": -0.059, "weight_kept_percent": 89, "on_the_dopant_percent": 0.5}, "free_electrons": {"with_the_dopant": {"fermi_level_above_the_conduction_edge_eV": 1.537, "fermi_level_above_the_valence_edge_eV": 2.966, "absorption_edge's_rise_eV": 1.472, "optical_mass_in_electron_masses": 0.438, "unscreened_plasma_energy_eV": 1.86}, "undoped_in_a_uniform_background": {"gap_change_eV": -0.128, "fermi_level_above_the_conduction_edge_eV": 1.591, "absorption_edge's_rise_eV": 1.534, "optical_mass_in_electron_masses": 0.432, "unscreened_plasma_energy_eV": 1.87}, "undoped_with_rigid_bands": {"fermi_level_above_the_conduction_edge_eV": 1.535, "absorption_edge's_rise_eV": 1.606, "optical_mass_in_electron_masses": 0.442, "optical_mass_by_axis": {"across c": 0.453, "along c": 0.422}, "unscreened_plasma_energy_eV": 1.85, "states_at_the_fermi_level_per_eV_cm3": 2e+21}}, "band_at_the_fermi_surface": {"slope_over_the_undoped_band's": 1.01, "with_only_the_seven_nearest_put_down_to_the_array": 1.01, "with_the_array's_own_slowing": 1.0, "weight_kept_percent": 96, "on_the_dopant_percent": 3.8, "mostly_in_its_shell": "p", "on_the_replaced_atom_when_undoped_percent": 3.4}, "scattering_potential_for_electrons_eV_ang3": 37.0}, "r²SCAN, a meta-GGA": {"k_mesh": "6×6×6, shifted off Γ", "spin": "It was run without spin.", "outcome": "Each dopant gives 1 free electron to the host's conduction band, or 1.1×10²¹ cm⁻³.", "undoped_gap_eV": 1.12, "gap_change_eV": -0.064, "conduction_edge": {"shift_eV": -0.116, "weight_kept_percent": 99, "on_the_dopant_percent": 1.8}, "valence_edge": {"shift_eV": -0.052, "weight_kept_percent": 87, "on_the_dopant_percent": 0.4}, "free_electrons": {"with_the_dopant": {"fermi_level_above_the_conduction_edge_eV": 1.456, "fermi_level_above_the_valence_edge_eV": 2.512, "absorption_edge's_rise_eV": 1.448, "optical_mass_in_electron_masses": 0.476, "unscreened_plasma_energy_eV": 1.79}, "undoped_in_a_uniform_background": {"gap_change_eV": -0.033, "fermi_level_above_the_conduction_edge_eV": 1.508, "absorption_edge's_rise_eV": 1.532, "optical_mass_in_electron_masses": 0.469, "unscreened_plasma_energy_eV": 1.8}, "undoped_with_rigid_bands": {"fermi_level_above_the_conduction_edge_eV": 1.498, "absorption_edge's_rise_eV": 1.555, "optical_mass_in_electron_masses": 0.469, "optical_mass_by_axis": {"across c": 0.48, "along c": 0.449}, "unscreened_plasma_energy_eV": 1.8, "states_at_the_fermi_level_per_eV_cm3": 2.2e+21}, "rigid_bands'_change_with_spin_orbit_coupling": {"fermi_level's_depth_eV": 0.001, "optical_mass_percent": 0}}, "band_at_the_fermi_surface": {"slope_over_the_undoped_band's": 0.99, "with_only_the_seven_nearest_put_down_to_the_array": 0.98, "with_the_array's_own_slowing": 0.97, "weight_kept_percent": 95, "on_the_dopant_percent": 3.8, "mostly_in_its_shell": "p", "on_the_replaced_atom_when_undoped_percent": 3.4}, "scattering_potential_for_electrons_eV_ang3": 33.0}, "TASK, a meta-GGA made for band gaps": {"k_mesh": "6×6×6, shifted off Γ", "spin": "It was run without spin.", "outcome": "Each dopant gives 1 free electron to the host's conduction band, or 1.1×10²¹ cm⁻³.", "undoped_gap_eV": 2.083, "gap_change_eV": -0.106, "conduction_edge": {"shift_eV": -0.153, "weight_kept_percent": 99, "on_the_dopant_percent": 1.6}, "valence_edge": {"shift_eV": -0.047, "weight_kept_percent": 87, "on_the_dopant_percent": 0.3}, "free_electrons": {"with_the_dopant": {"fermi_level_above_the_conduction_edge_eV": 1.317, "fermi_level_above_the_valence_edge_eV": 3.294, "absorption_edge's_rise_eV": 1.263, "optical_mass_in_electron_masses": 0.48, "unscreened_plasma_energy_eV": 1.78}, "undoped_in_a_uniform_background": {"gap_change_eV": -0.087, "fermi_level_above_the_conduction_edge_eV": 1.375, "absorption_edge's_rise_eV": 1.339, "optical_mass_in_electron_masses": 0.468, "unscreened_plasma_energy_eV": 1.8}, "undoped_with_rigid_bands": {"fermi_level_above_the_conduction_edge_eV": 1.351, "absorption_edge's_rise_eV": 1.403, "optical_mass_in_electron_masses": 0.473, "optical_mass_by_axis": {"across c": 0.491, "along c": 0.44}, "unscreened_plasma_energy_eV": 1.79, "states_at_the_fermi_level_per_eV_cm3": 2.2e+21}}, "band_at_the_fermi_surface": {"slope_over_the_undoped_band's": 0.98, "with_only_the_seven_nearest_put_down_to_the_array": 0.98, "with_the_array's_own_slowing": 0.97, "weight_kept_percent": 94, "on_the_dopant_percent": 3.2, "mostly_in_its_shell": "p", "on_the_replaced_atom_when_undoped_percent": 3.0}, "scattering_potential_for_electrons_eV_ang3": 50.0}, "LAK, a meta-GGA made for gaps and bonding": {"k_mesh": "6×6×6, shifted off Γ", "spin": "It was run without spin.", "outcome": "Each dopant gives 1 free electron to the host's conduction band, or 1.1×10²¹ cm⁻³.", "undoped_gap_eV": 1.469, "gap_change_eV": -0.065, "conduction_edge": {"shift_eV": -0.116, "weight_kept_percent": 99, "on_the_dopant_percent": 2.0}, "valence_edge": {"shift_eV": -0.052, "weight_kept_percent": 87, "on_the_dopant_percent": 0.4}, "free_electrons": {"with_the_dopant": {"fermi_level_above_the_conduction_edge_eV": 1.374, "fermi_level_above_the_valence_edge_eV": 2.778, "absorption_edge's_rise_eV": 1.39, "optical_mass_in_electron_masses": 0.478, "unscreened_plasma_energy_eV": 1.78}, "undoped_in_a_uniform_background": {"gap_change_eV": -0.008, "fermi_level_above_the_conduction_edge_eV": 1.422, "absorption_edge's_rise_eV": 1.495, "optical_mass_in_electron_masses": 0.471, "unscreened_plasma_energy_eV": 1.79}, "undoped_with_rigid_bands": {"fermi_level_above_the_conduction_edge_eV": 1.42, "absorption_edge's_rise_eV": 1.501, "optical_mass_in_electron_masses": 0.47, "optical_mass_by_axis": {"across c": 0.481, "along c": 0.451}, "unscreened_plasma_energy_eV": 1.8, "states_at_the_fermi_level_per_eV_cm3": 2.1e+21}}, "band_at_the_fermi_surface": {"slope_over_the_undoped_band's": 0.98, "with_only_the_seven_nearest_put_down_to_the_array": 0.98, "with_the_array's_own_slowing": 0.97, "weight_kept_percent": 94, "on_the_dopant_percent": 4.0, "mostly_in_its_shell": "p", "on_the_replaced_atom_when_undoped_percent": 3.3}, "scattering_potential_for_electrons_eV_ang3": 52.0}, "agreement": "The methods agree on the number of free carriers. At the undoped lattice the gap narrows in HSE06, r²SCAN, TASK and LAK. Against the rigid bands', the optical mass changes by no more than 8% in HSE06, r²SCAN, TASK and LAK."}, "run_times": ["PBEsol relaxation of a doped cell in VASP, 6 runs (72 atoms): 338 to 696 s each on 16 vCPUs (AMD EPYC, Intel Xeon).", "r²SCAN relaxation of a doped cell in VASP, 2 runs (72 atoms): 1,141 to 4,192 s each on 32 vCPUs (AMD EPYC, Intel Xeon).", "r²SCAN relaxation of a doped cell in VASP (32 atoms): 1,016 s on 16 vCPUs (AMD EPYC).", "r²SCAN bands of the doped cell in VASP (32 atoms): 562 s on 32 vCPUs (AMD EPYC).", "r²SCAN stress of the doped cell in VASP (32 atoms): 1,022 s on 16 vCPUs (Intel Xeon).", "r²SCAN stress of the undoped cell in VASP (32 atoms): 747 s on 16 vCPUs (AMD EPYC).", "r²SCAN bands of the undoped cell in VASP (32 atoms): 385 s on 32 vCPUs (AMD EPYC).", "r²SCAN bands of the undoped cell with carriers in a uniform background in VASP (32 atoms): 403 s on 32 vCPUs (AMD EPYC).", "TASK bands of the doped cell in VASP (32 atoms): 456 s on 32 vCPUs (AMD EPYC).", "TASK bands of the undoped cell in VASP (32 atoms): 363 s on 32 vCPUs (Intel Xeon).", "TASK bands of the undoped cell with carriers in a uniform background in VASP (32 atoms): 310 s on 32 vCPUs (AMD EPYC).", "LAK bands of the doped cell in VASP (32 atoms): 352 s on 32 vCPUs (AMD EPYC).", "LAK bands of the undoped cell in VASP (32 atoms): 450 s on 32 vCPUs (AMD EPYC).", "LAK bands of the undoped cell with carriers in a uniform background in VASP (32 atoms): 341 s on 32 vCPUs (Intel Xeon).", "HSE06 bands of the doped cell in VASP (32 atoms): 967 s on 32 vCPUs (AMD EPYC).", "HSE06 bands of the undoped cell in VASP (32 atoms): 1,038 s on 32 vCPUs (Intel Xeon).", "HSE06 bands of the undoped cell with carriers in a uniform background in VASP (32 atoms): 876 s on 32 vCPUs (AMD EPYC)."]}